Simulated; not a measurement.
{"formula": "Cd7ZnTe8", "space_group": "F-43m", "property": "point defect", "of": {"defect": "interstitial Cd"}, "method": {"name": "HSE06 supercell at one k-point, with the atoms held where r²SCAN+rVV10 left them after a search in PBEsol, and corrected for its size", "program": "VASP 6.6.1, with our DFT code for the band gap and the permittivities, and pydefect 0.10.1 for the correction", "known_error": "This sort of defect wasn't checked systematically, but donors' levels deeper than 0.1 eV were 0.3 eV from measured ones on average, and anion vacancies' 0.5 eV."}, "notes": ["Charges from +2 to 0 were calculated, in a supercell of 64 atoms whose images lie 12.9 Å apart. There, at one mean-value k-point, away from Γ, VASP relaxed six defect structures with PBEsol, and then, with r²SCAN+rVV10, the best at each charge that the defect held. A relaxation stops, often at its first step in the second functional, once it is predicted to gain under 4 meV more in the first or 8 meV in the second, and that gain is counted. One that runs out of steps may have up to 50 meV left. The size correction (after Kumagai and Oba) uses a static permittivity of 10.5.", "Only its likeliest places were calculated, so a lower one may have been missed. Only the nearest neighbours are listed, so longer bonds may be left out.", "The remaining notes are on the crystal's structure and ground state.", "Without spin–orbit coupling, a narrow gap in r²SCAN+rVV10 of a compound of Sb, Te, Hg or Tl can be too wide as well as too narrow.", "With spin–orbit coupling a gap in r²SCAN+rVV10 is usually too narrow, so it needn't be nearer the real one than the gap without."], "caution": "Some of these results are doubtful; see the notes after them.", "structure": {"cell": {"a": 12.924}, "sites": [["Cd", "4a", 0, 0, 0], ["Cd", "24g", 0.0015, 0.25, 0.25], ["Zn", "4b", 0.5, 0.5, 0.5], ["Te", "16e", 0.3804, 0.3804, 0.3804], ["Te", "16e", 0.8749, 0.8749, 0.8749]], "relaxed_in": "r²SCAN+rVV10", "starting_structure": "an ordered model of a disordered alloy, made by putting other elements into a structure from the Materials Project or the Crystallography Open Database and relaxing it with the learned potential PET-OMat"}, "values": {"host_band_gap_eV": 1.61, "stable_charges": [2, 0], "further_charges_may_be_stable": true, "transition_levels": [{"charges": "+2/0", "above_valence_band_eV": 1.33, "below_conduction_band_eV": 0.27}]}, "ground_state": {"method": "r²SCAN+rVV10", "program": "our DFT code", "energy_above_hull_meV_per_atom": 7, "magnetic_order": "none"}, "notes_on_the_results": {"notes": ["VASP then ran HSE06 on three of the defect's structures and on the perfect cell, with the atoms held. Those are the states that were stable in r²SCAN or might become so, and the hybrid hasn't tested any other charge. The valence-band top is the perfect cell's highest level, moved by r²SCAN's step from its k-point to the true top, and the gap of 1.6 eV is HSE06's by our DFT code. These values leave out spin–orbit coupling, which narrows the ground state's gap by 0.26 eV.", "As the Fermi level rises through the gap, the defect's charge goes from +2 to 0. (+2/0) lies 1.33 eV above the valence-band top and 0.27 eV below the conduction-band bottom. It takes more than one electron at once, but there the charge +1 lies 0.04 eV higher, so near that a negative U isn't shown. No negative state was found to be stable in the gap.", "Counting from the valence-band top, the study from r²SCAN+rVV10's energies, in the same gap, has (+2/0) at 1.17 eV.", "At a charge of +2, it has 4 Te at 2.86 Å and 6 Cd at 3.33 to 3.41 Å. At a charge of 0, it has 6 Cd at 3.10 to 3.27 Å and 4 Te at 3.13 to 3.18 Å.", "No run was made at a negative charge, since the search stops where PBEsol shows no level of the defect's own for more electrons, so such a state isn't ruled out.", "The remaining notes are on the crystal's structure and ground state.", "The ground state's band edges weren't searched for again with spin–orbit coupling, so its gap with that may be too wide."]}, "run_times": {"this_property": ["Our DFT code, r²SCAN single point, 2 runs (16 atoms): 9 s (16 k-points) and 15 s (4×4×4 k-mesh) on 4 vCPUs (AMD EPYC).", "Our DFT code, r²SCAN single point with band energies, 3 runs (16 atoms): from 8 s (16 k-points, bands at 2 k-points) to 26 s (16 k-points, bands at 22 k-points) on 4 vCPUs (AMD EPYC), summing to 53 s.", "Our DFT code, HSE06 single point (16 atoms, 3×3×3 k-mesh): 67 s on 16 vCPUs (AMD EPYC).", "Our DFT code, r²SCAN DFPT Γ-point phonons, permittivity and Born charges with their ground state (16 atoms, 4×4×4 k-mesh, 4×4×4 k-mesh for the density and further k-points of its own for the field's response): 3.0 min on 16 vCPUs (AMD EPYC).", "pydefect, finite-size charge corrections, 8 runs: 2 to 3 s each on 4 vCPUs, summing to 17 s.", "Its runs, timed or not, include those on the perfect crystal, and the semilocal search for the defect's structures."]}}